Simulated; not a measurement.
{"formula": "Ti6CoIn2", "space_group": "P-62m", "property": "magnetocrystalline anisotropy and orbital moments", "method": {"name": "r²SCAN with spin–orbit coupling, in the projected form, by second variation, summed by tetrahedra, without the spins' canting", "program": "dft", "known_error": "On 20 ferromagnetic metals in our tests, given their measured structures and orders, it had the measured easy direction for 16 and the anisotropy constant within a factor of two for 10, but another order can reverse its sign. r²SCAN has no unique form for spins that can tilt. On 60 random magnets with small cells, in the DFT code but with smearing, older PAW data and coarser k-meshes, the spin–orbit part in its multicollinear form, which we trust less, differed from the projected form's by a median of 21%, and had the other sign for 6."}, "notes": ["The anisotropy is for 0 K, and includes the dipolar energy. We haven't tested the orbital moments against measurements.", "The remaining notes are on the crystal's structure and ground state.", "r²SCAN puts the magnetic metals Cr, Fe and Co too low in energy beside many of their compounds, so one that has been made can seem unstable, most of all where that element is among its competing phases.", "r²SCAN can give a metal moments that are too large, or that the real one lacks, and can choose the wrong order."], "caution": "The crystal's structure or ground state is in some doubt; see the notes after the results.", "structure": {"cell": {"a": 7.627, "c": 3.15}, "sites": [["Ti", "3f", 0.3749, 0, 0], ["Ti", "3g", 0.7602, 0, 0.5], ["Co", "1a", 0, 0, 0], ["In", "2d", "1/3", "2/3", 0.5]], "relaxed_in": "r²SCAN", "starting_structure": "a calculated one from the Alexandria database"}, "values": {"anisotropy_constant_MJ_per_m3": 0.092, "anisotropy_energy_meV_per_magnetic_atom": 0.03, "easy_axis": "[120]", "hard_axis": "a", "direction_is_clear_of_the_k_point_error": true, "orbital_moments_μB": {"spins along [120]": {"Ti1": -0.023, "Co": 0.001}, "spins along c": {"Ti1": -0.023, "Co": 0.006}}}, "ground_state": {"method": "r²SCAN", "program": "dft", "energy_above_hull_meV_per_atom": 57, "magnetic_order": "antiferromagnetic", "kind_of_order_is_decided_in_this_method": false}, "notes_on_the_results": {"notes": ["In the calculated order, spins are opposed in all of the Ti1–Ti1 pairs at 3.15 Å and in 2/3 at 4.16 Å. An element's sites are numbered as they come in the structure. The real crystal's pattern can be another.", "Spin–orbit coupling is added to the collinear state by second variation. In r²SCAN the spin moments within atomic spheres are Ti1 ±0.88 and ±0.72 μB.", "The easiest direction is [120]. Spins along c cost 0.0303 meV per magnetic atom more, and along a, the hardest, 0.0376. The barrier between the first two is K = 0.092 MJ/m³, to within about 0.005 from the k-points and how they are summed. The order has less symmetry than the crystal, and this is for the domain whose spins are reversed by the shortest step along [110] and kept by that along a.", "In meV per magnetic atom, the energy along c less that along [120] is made of +0.0241 from spin–orbit coupling in second variation with smearing, +0.0006 from removing the smearing and +0.0056 from the dipolar fields between the atoms (without a sample's shape). Half the change in each element's spin–orbit energy is Ti −0.0029, Co +0.0061, In +0.0197. That splits what two elements cause together equally between them, and would add up to the first part if second order were exact.", "Orbital moments are means over a site's atoms, projected on orthogonalised (Löwdin) atomic orbitals, in second variation, and positive where parallel to the atom's spin.", "The dipolar part is summed over the spin density of the run without spin–orbit coupling. It leaves out each atom's field on itself, taking an atom to be all the points that lie nearest to it. With touching spheres as the atoms, it would be +0.0058 meV per magnetic atom, in place of +0.0056.", "In its projected form, r²SCAN sees the spin density only along the direction that is being tested, so a tilt of the spins away from that direction has no exchange field. Symmetry lets the spins cant when they lie along some of these directions. The projected form leaves out the energy of that canting, which can exceed the whole anisotropy, and reverse its sign.", "The finest k-mesh has 1,080 points. The directions' energies are summed on it by tetrahedra, which have no smearing but converge more slowly with the k-mesh. The density, the spin and orbital moments and the elements' shares have a Gaussian smearing of 0.1 eV. The PAW data and the cutoff, of 561 eV, are the defaults of the DFT code.", "The remaining notes are on the crystal's structure and ground state.", "In its magnetic order, a distortion strains the crystal by up to 0.2%, which is averaged out in the structure that is given."]}, "run_times": {"this_property": ["r²SCAN single point (18 atoms, 135 k-points, spin-polarised): 73 s on 8 vCPUs (Intel Xeon).", "NumPy and SciPy, dipolar sum over the spin density: 11 s on 8 vCPUs (Intel Xeon).", "r²SCAN single point with force-theorem magnetic anisotropy, continued from the converged state (18 atoms, 135 k-points, 1,080-point k-mesh for the non-self-consistent bands, spin-polarised): 12 min on 8 vCPUs (Intel Xeon).", "Together these used 1.7 vCPU-hours."]}}